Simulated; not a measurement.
{"title": "CHF₃ breaking its C–F bond, on bare AlN(10-10)", "sort": "an etchant's dissociation", "process": "chemical etching, by neutral molecules or atoms in a vacuum, with no ions, light or solvent", "equation": "the surface + CHF₃(g) → CF₂ (near the surface, with no covalent bond to it) + F (on 1 Al) + H (on 1 N)", "notation": "A star marks an atom that is bound to the rest of the solid, a dot a dangling bond, and (g) one molecule or atom in the gas.", "surface": "bare AlN(10-10).", "molecules": ["CHF₃, trifluoromethane"], "series": [{"series": "A molecule breaks one of its bonds on a bare surface (the surface: bare AlN(10-10))", "what_changes": "the etchant", "here": "CHF₃"}, {"series": "A molecule breaks one of its bonds on a bare surface (the etchant: CHF₃)", "what_changes": "the surface and its site", "here": "bare AlN(10-10)"}], "method": {"slab": "The slab was cut from the bulk crystal, with 4 bilayers and a bare, relaxed back. The lowest 2 are held. For this record DFT relaxed all but the 48 held atoms of the slab's 96 (Al₄₈N₄₈), in a periodic cell of 10.56 by 9.95 Å at 118° (0.93 nm²) that is 25 Å high. The cell's sides and the held atoms' places were set beforehand, with our DFT code, another plane-wave PAW code.", "dft": "Plane-wave PAW DFT in VASP 6.6.1, with a cutoff of 500 eV, the Γ point alone, Gaussian smearing of 0.01 eV and a dipole correction. Each gas is one molecule in a box, at the same cutoff. The PAW datasets are VASP's Al, C_GW_new, F_GW_new, H_GW and N_GW_new, whose projectors are applied in real space on slabs. Structures were converged on r²SCAN+rVV10's own forces, to 0.03 eV/Å unless a doubt says otherwise, by our optimiser, in which a learned potential only chooses the next point. Each energy is then a single point from a fresh start, with its total moment held at a whole number. Where a closed shell on a slab had orbitals that polarise easily, or a narrow gap, a start with opposed moments was tried too, and a triplet if that won, if the gap was narrow or, in r²SCAN+rVV10, if one atom had filled and empty levels close together. A molecule with a small gap was tried at other total moments. Other methods began from r²SCAN+rVV10's moments, and on a slab kept an open shell's total. The lowest state is given, and that search can miss a lower one. The values in HSE06-D3(BJ), rev-vdW-DF2 and RPBE are such single points on r²SCAN+rVV10's structures, and not those methods' own minima or saddles. RPBE has no dispersion term, so can put a state that dispersion binds, as it does a large adsorbed molecule, far too high. Short launches in RPBE start each run, seed its spins, and print the charges of r²SCAN+rVV10's orbitals, which they then hold still. Their energies and forces, of which VASP can warn, aren't used. HSE06's exact exchange is on VASP's coarser grid (PRECFOCK = Fast), which by an estimate puts about 1% of such cases off by 0.02 to 0.05 eV, or over 10% of a small value.", "search": "Paths were searched with the potential PET-MAD (PET-MAD-S 1.6, learned from r²SCAN without spin), with D3(BJ) added. From 3 choices of reacting atoms it relaxed 112 poses with the bonds half made, tried to climb from 17 of them to saddles, and drove the bonds from 10 other starts, and found 9 paths, repeats included. 3 of the lowest paths were then tried in DFT. The record gives one that runs downhill from the gas if there is one, and otherwise the lowest, preferring those without side reactions. Each saddle has a negative curvature in DFT, and was followed down on both sides. A lower path, or another reaction altogether, may exist. Any barrier between the gas and the path's start wasn't searched for in DFT. Beside those counts, a second search from 40 new starts, with another learned potential, offered DFT no further path. The lowest product was sought from poses of the whole gas, and then by 200 relaxations in another learned potential, with the fragments set down at random sites or as in like cases' products. DFT relaxed 2 of the forms that those searches gave. The times that are listed leave out those searches' runs on the potentials.", "zero_point_terms": "They are harmonic, from the vibrations of 11 atoms at and around the reacting bonds, with all the others held. DFT's are from central differences of 0.03 Å, which soften the turning of an X–H, so that a free H₂'s or HF's reads up to about 200i cm⁻¹. "}, "known_errors": ["This sort of step hasn't been checked against measurements. Where 17 saddles from the same search were set against experiments, mostly for small molecules on silicon and metals, r²SCAN+rVV10's energy from the gas was off by 0.38 eV on average (70% of their mean size), and too low in 16. These checks, and any counts of repeated searches, are from calculations in our DFT code, another code. The quickest 26 of 28 steps that were searched afresh in both codes had the same sort of outcome, though in one a search found only a part of the path. Their r²SCAN+rVV10 barriers and other energies differed by a mean 0.018 eV (under 2%), and by at most 0.05 eV but for two reaction energies (0.13 and 0.28 eV), whose searches probably found different products. The other 2 weren't compared.", "In a random 44 steps with a whole barrier, a harder search from another seed moved that by a mean 0.04 eV (3%), and lowered no highest saddle by over 0.05 eV, but in two it found only a barrier 0.3 or 0.5 eV (5 or 48%) higher. Of eight with a partial or stray path, it lowered one by 1.05 eV (75% of those barriers' mean). Of 11 with no barrier, it gave a saddle in one. ", "Energies are electronic ones, extrapolated to no smearing, with no zero-point, thermal or entropy terms and no spin–orbit coupling. They hold for this slab and coverage, and the slab's size wasn't varied for this case.", "The usual search tries only some starts, at nearby pairs of sites, so for a dissociation it can miss a much easier route, such as an attack from another side or by a farther atom."], "doubts": ["Some of these results are doubtful; see the notes after them."], "reacting_bonds": {"mechanism_searched": "One C–F bond parts. The halves were drawn towards open atoms of the surface, but are free to end anywhere, or to part further.", "site_and_mechanism": "with F drawn to Al and C to N", "bonds_to_break": ["F99–C97"], "pairs_that_the_search_drew_together": ["Al85–F99", "N91–C97"]}, "outcome": "One saddle was found on the path. At its highest saddle the molecule is also losing an H, so that isn't the saddle of the named bond's plain splitting. The lowest product found with no other bond of the gas parted is CHF₂ (on 1 N) + F (on 1 Al). At another site the product's fragments didn't hold, but parted further as DFT relaxed them, for a reaction energy of -4.46 eV in r²SCAN+rVV10.", "values": [{"quantity": "barrier", "definition": "The energy of the saddle less that of the adsorbed complex. The path itself starts 0.12 eV above the latter, and no barrier between those two was calculated.", "eV": {"r²SCAN+rVV10": 0.4, "HSE06-D3(BJ)": 0.48, "rev-vdW-DF2": 0.32, "RPBE": 0.18}, "agreement": "The slab's 3 methods with dispersion span 0.16 eV, or 40% of r²SCAN+rVV10's value.", "zero_point_term_to_add_eV": {"r²SCAN+rVV10": -0.16}}, {"quantity": "saddle's energy from the gas", "definition": "The energy of the saddle less that of the reactants apart. It's negative where the saddle lies below the gas's level.", "eV": {"r²SCAN+rVV10": -0.42, "HSE06-D3(BJ)": -0.21, "rev-vdW-DF2": -0.32, "RPBE": 0.16}, "agreement": "The slab's 3 methods with dispersion agree on the sign, and span 0.21 eV, or 50% of r²SCAN+rVV10's value. RPBE, without dispersion, has the opposite sign to r²SCAN+rVV10.", "zero_point_term_to_add_eV": {"r²SCAN+rVV10": -0.14}}, {"quantity": "reverse barrier", "definition": "The energy of the saddle less that of the path's end.", "eV": {"r²SCAN+rVV10": 0.88, "HSE06-D3(BJ)": 0.97, "rev-vdW-DF2": 0.86, "RPBE": 1.04}, "agreement": "The slab's 3 methods with dispersion span 0.11 eV, or 12% of r²SCAN+rVV10's value.", "zero_point_term_to_add_eV": {"r²SCAN+rVV10": -0.06}}, {"quantity": "adsorption energy", "definition": "The energy of the adsorbed complex less that of the reactants apart. It's negative where the gas binds, before it reacts. Only places near the reacting sites were searched.", "eV": {"r²SCAN+rVV10": -0.82, "HSE06-D3(BJ)": -0.68, "rev-vdW-DF2": -0.65, "RPBE": -0.02}, "agreement": "The slab's 3 methods with dispersion agree on the sign, and span 0.17 eV, or 21% of r²SCAN+rVV10's value.", "zero_point_term_to_add_eV": {"r²SCAN+rVV10": 0.02}}, {"quantity": "reaction energy", "definition": "The energy of the path's end less that of the reactants apart. It's negative where the step releases energy. The product is the minimum in which this path ends, and may not be the lowest.", "eV": {"r²SCAN+rVV10": -1.3, "HSE06-D3(BJ)": -1.18, "rev-vdW-DF2": -1.18, "RPBE": -0.88}, "agreement": "The slab's 3 methods with dispersion agree on the sign, and span 0.12 eV, or 9% of r²SCAN+rVV10's value. RPBE, without dispersion, has the same sign as r²SCAN+rVV10.", "zero_point_term_to_add_eV": {"r²SCAN+rVV10": -0.08}}, {"quantity": "reaction energy to the lowest product found", "definition": "The energy of the same bond's splitting, to the lowest product of a separate search over sites and conformers, which a learned potential proposed and DFT relaxed. No path to that product was calculated. This case's series take this value. In it C97 is bonded to H98, F101, F100 and N91; F99 is bonded to Al85.", "eV": {"r²SCAN+rVV10": -3.31, "HSE06-D3(BJ)": -3.17, "rev-vdW-DF2": -3.08, "RPBE": -2.36}, "agreement": "The slab's 3 methods with dispersion agree on the sign, and span 0.23 eV, or 7% of r²SCAN+rVV10's value. RPBE, without dispersion, has the same sign as r²SCAN+rVV10."}], "rate_constants": {"about": "log₁₀ of rates in s⁻¹ over one saddle at one site, by harmonic transition-state theory. Each takes its method's energies, and r²SCAN+rVV10's quantum vibrations of the atoms that the zero-point terms cover, with those under 50 cm⁻¹ raised to that. The spread is that of the methods with dispersion. It isn't the whole error, since tunnelling, other paths, anharmonic motion and the other atoms' entropy are left out. None is given where a barrier is too low for the theory, or from a molecule that the method binds by under 3kT. They haven't been checked against measurements, and aren't rates of growth or etching.", "tables": [{"of": "From the gas over the saddle. It's for a free site and an ideal gas at 1 Torr, and holds while adsorbed molecules mostly desorb again. None is given where they would mostly fill the site.", "rates": [{"celsius": 250, "log10_per_second": {"r²SCAN+rVV10": null, "HSE06-D3(BJ)": 4.7, "rev-vdW-DF2": null, "RPBE": 1.1}}, {"celsius": 600, "log10_per_second": {"r²SCAN+rVV10": null, "HSE06-D3(BJ)": 3.9, "rev-vdW-DF2": 4.5, "RPBE": 1.7}}]}, {"of": "From the adsorbed complex over the saddle. The molecule can desorb instead, so this doesn't rank gases by how readily they react.", "rates": [{"celsius": 25, "log10_per_second": {"r²SCAN+rVV10": 8.7, "HSE06-D3(BJ)": 7.4, "rev-vdW-DF2": 10.0, "RPBE": null}, "spread_in_decades": 2.6}, {"celsius": 250, "log10_per_second": {"r²SCAN+rVV10": 10.6, "HSE06-D3(BJ)": 9.9, "rev-vdW-DF2": 11.4, "RPBE": null}, "spread_in_decades": 1.5}, {"celsius": 600, "log10_per_second": {"r²SCAN+rVV10": 11.8, "HSE06-D3(BJ)": 11.3, "rev-vdW-DF2": 12.2, "RPBE": null}, "spread_in_decades": 0.9}]}, {"of": "Backwards from the path's end over the saddle.", "rates": [{"celsius": 25, "log10_per_second": {"r²SCAN+rVV10": -2.2, "HSE06-D3(BJ)": -3.7, "rev-vdW-DF2": -1.8, "RPBE": -4.9}, "spread_in_decades": 1.9}, {"celsius": 250, "log10_per_second": {"r²SCAN+rVV10": 3.7, "HSE06-D3(BJ)": 2.8, "rev-vdW-DF2": 3.9, "RPBE": 2.1}, "spread_in_decades": 1.1}, {"celsius": 600, "log10_per_second": {"r²SCAN+rVV10": 6.8, "HSE06-D3(BJ)": 6.3, "rev-vdW-DF2": 6.9, "RPBE": 5.9}, "spread_in_decades": 0.6}]}]}, "states": {"about": "All of these are r²SCAN+rVV10's, unless a key names another method. An atom's number is its place in the cell, and a bonded neighbour is any atom within about 1.3 times the sum of the covalent radii, which at a saddle can be a mere contact. Energies count from the surface before the step, with any arriving gas far away. An imaginary wavenumber is from DFT's curvature along a direction that the optimiser's model gave, so its size is roughly a lower limit. Stiff vibrations are the harmonic ones above 1300 cm⁻¹, of the atoms around the reacting bonds alone. A slab's gap and edges are those of the whole thin slab at its k-points, surface states and underside included, so they aren't the material's own. Where a molecule has no bound empty level, its LUMO is a state of its box. The dipole is the whole cell's, and is positive where its positive end is on top. Bader's charges are from VASP's smooth valence density, in basins that critic2 found, and in tests lay up to 0.23 e from those of our DFT code (about 6% of Si's, and 10% of H's). ", "in_order": [{"state": "the surface before the step", "is": "a minimum", "bonded_neighbours_Å": {"Al85": "N91 1.76, N81 1.83, N79 1.83", "N91": "Al85 1.76, Al76 1.83, Al74 1.83"}, "bader_charges_e": {"Al85": 2.34, "N91": -2.33}, "gap_eV": {"r²SCAN+rVV10": 3.12, "HSE06-D3(BJ)": 3.89}, "band_edges_from_the_vacuum_eV": {"r²SCAN+rVV10": {"highest_filled": -5.85, "lowest_empty": -2.73}, "HSE06-D3(BJ)": {"highest_filled": -6.34, "lowest_empty": -2.45}}, "dipole_e_Å": -0.01}, {"state": "the arriving gas", "is": "a molecule of CHF₃", "lengths_Å": {"F99–C97": 1.34}, "stiff_vibrations_per_cm": [1368, 1372, 3106], "bonded_neighbours_Å": {"C97": "H98 1.09, F99 1.34, F101 1.34, F100 1.34", "F99": "C97 1.34"}, "bader_charges_e": {"C97": 1.88, "F99": -0.67}, "homo_lumo_gap_eV": {"r²SCAN+rVV10": 9.81, "HSE06-D3(BJ)": 10.62}}, {"state": "the adsorbed complex", "is": "a minimum off the path, the lowest that was found with the gas whole, which may lie at another site", "energy_eV": -0.82, "lengths_Å": {"F99–C97": 1.39, "F99–Al85": 2.18, "F101–Al90": 2.2}, "stiff_vibrations_per_cm": [1424, 3092], "bonded_neighbours_Å": {"Al85": "N91 1.77, N79 1.85, N81 1.85, F99 2.18", "Al90": "N96 1.77, N79 1.85, N84 1.85, F101 2.20", "C97": "H98 1.09, F100 1.31, F101 1.38, F99 1.39", "F99": "C97 1.39, Al85 2.18", "F101": "C97 1.38, Al90 2.20"}, "bader_charges_e": {"Al85": 2.39, "Al90": 2.39, "C97": 1.71, "F99": -0.71, "F101": -0.71, "sum over the atoms from the gas": -0.09}, "gap_eV": {"r²SCAN+rVV10": 3.05, "HSE06-D3(BJ)": 3.83}, "dipole_e_Å": 0.2, "other_bonds_since_the_reactants": "Al90–F101 formed"}, {"state": "the path's start", "is": "a minimum", "energy_eV": -0.7, "lengths_Å": {"F99–C97": 1.45, "Al85–F99": 1.98, "N91–C97": 3.01}}, {"state": "the saddle", "is": "a saddle", "energy_eV": -0.42, "lengths_Å": {"F99–C97": 1.74, "Al85–F99": 1.81, "N91–C97": 2.66}, "imaginary_wavenumber_per_cm": 870, "stiff_vibrations_per_cm": [1322, 1441, 1649], "bonded_neighbours_Å": {"Al85": "F99 1.81, N91 1.84, N81 1.86, N79 1.86", "N91": "Al85 1.84, Al76 1.84, Al74 1.84", "C97": "H98 1.28, F100 1.30, F101 1.30, F99 1.74", "F99": "C97 1.74, Al85 1.81"}, "bader_charges_e": {"Al85": 2.43, "N91": -2.24, "C97": 1.46, "F99": -0.72, "sum over the atoms from the gas": -0.19}, "gap_eV": {"r²SCAN+rVV10": 3.14, "HSE06-D3(BJ)": 3.92}, "dipole_e_Å": 0.08}, {"state": "the path's end", "is": "a minimum", "energy_eV": -1.3, "lengths_Å": {"F99–C97": 2.53, "Al85–F99": 1.69, "N91–C97": 3.17}, "stiff_vibrations_per_cm": [3268], "bonded_neighbours_Å": {"Al85": "F99 1.69, N79 1.88, N81 1.88, N91 1.90", "N91": "H98 1.03, Al76 1.87, Al74 1.87, Al85 1.90", "C97": "F101 1.30, F100 1.30", "F99": "Al85 1.69"}, "bader_charges_e": {"Al85": 2.44, "N91": -2.08, "C97": 1.36, "F99": -0.86, "sum over the atoms from the gas": -0.41}, "gap_eV": {"r²SCAN+rVV10": 2.86, "HSE06-D3(BJ)": 3.84}, "dipole_e_Å": -0.14, "other_bonds_since_the_reactants": "N91–H98 formed, and C97–H98 parted"}]}, "structures": {"about": "Positions in Å of the reacting groups and the atoms that hold them, with the vacuum along +z. The minima and saddles are r²SCAN+rVV10's. The slab is periodic in its plane, so two bonded atoms may be printed a cell apart.", "the path's start": "Al74 -4.67 8.76 14.08; Al76 -1.94 10.22 14.08; N79 -3.23 6.06 14.01; N81 -0.50 7.51 14.01; Al85 -2.20 7.41 14.73; N91 -3.04 8.98 14.86; C97 -2.44 7.93 17.63; H98 -2.88 8.74 17.03; F99 -1.96 6.98 16.65; F100 -3.30 7.25 18.37; F101 -1.38 8.25 18.34", "the saddle": "Al74 -4.68 8.75 14.07; Al76 -1.94 10.22 14.07; N79 -3.23 6.06 14.01; N81 -0.50 7.51 14.01; Al85 -2.17 7.36 14.81; N91 -3.03 8.98 14.87; C97 -2.70 8.42 17.45; H98 -2.99 8.95 16.31; F99 -2.01 7.08 16.59; F100 -3.56 7.78 18.19; F101 -1.68 8.76 18.17", "the path's end": "Al74 -4.71 8.74 14.03; Al76 -1.91 10.24 14.04; N79 -3.23 6.07 14.01; N81 -0.51 7.52 14.01; Al85 -2.14 7.30 14.92; N91 -3.03 8.97 14.83; C97 -3.05 8.85 18.00; H98 -3.16 9.19 15.83; F99 -2.01 7.03 16.58; F100 -3.77 7.94 18.60; F101 -1.96 8.95 18.71"}, "notes_on_the_results": {"doubts": ["By the path's end, C97–H98 parted too. The search didn't ask for that, and the energies include it."]}, "run_times": ["search for the step's paths with the learned potential PET-MAD and D3(BJ) (101 atoms): 2,933 s on 16 vCPUs (AMD EPYC).", "starts for a second search with the learned potential PET-MAD and D3(BJ) (101 atoms): 375 s on 8 vCPUs (AMD EPYC).", "searches for saddles and their ends with a learned potential, and not DFT (101 atoms): 72 s on one shared H100.", "r²SCAN+rVV10 relaxation in VASP, with the learned potential PET-MAD choosing the steps (96 atoms): 227 s on 16 vCPUs (AMD EPYC).", "r²SCAN+rVV10 single point in VASP, after a rough start in RPBE, 9 runs (96 to 101 atoms): 143 to 292 s each on 32 vCPUs (AMD EPYC, Intel Xeon).", "r²SCAN+rVV10 relaxation of a molecule in VASP, with the learned potential PET-MAD choosing the steps (5 atoms): 305 s on 8 vCPUs (AMD EPYC).", "r²SCAN+rVV10 single point of a molecule in VASP, after a rough start in RPBE (5 atoms): 122 s on 8 vCPUs (AMD EPYC).", "r²SCAN+rVV10 search for saddles and their ends in VASP, with the learned potential PET-MAD choosing the steps (101 atoms): 2,386 s on 32 vCPUs (AMD EPYC).", "r²SCAN+rVV10 relaxation in VASP, with the learned potential PET-MAD choosing the steps, 5 runs (101 atoms): 171 to 636 s each on 32 vCPUs (AMD EPYC, Intel Xeon).", "rev-vdW-DF2 single point in VASP, after a rough start in RPBE, 5 runs (96 to 101 atoms): 105 to 252 s each on 16 vCPUs (AMD EPYC, Intel Xeon).", "RPBE single point in VASP, after a rough start in RPBE, 5 runs (96 to 101 atoms): 89 to 148 s each on 16 vCPUs (AMD EPYC, Intel Xeon).", "HSE06-D3(BJ) single point in VASP, after a rough start in RPBE, 5 runs (96 to 101 atoms): 174 to 527 s each on 32 vCPUs (AMD EPYC).", "rev-vdW-DF2 single point of a molecule in VASP, after a rough start in RPBE (5 atoms): 44 s on 8 vCPUs (Intel Xeon).", "RPBE single point of a molecule in VASP, after a rough start in RPBE (5 atoms): 19 s on 8 vCPUs (Intel Xeon).", "HSE06-D3(BJ) single point of a molecule in VASP, after a rough start in RPBE (5 atoms): 35 s on 8 vCPUs (Intel Xeon).", "r²SCAN+rVV10 force constants by finite differences in VASP, 4 runs (96 to 101 atoms): 1,542 to 2,716 s each on 32 vCPUs (AMD EPYC, Intel Xeon).", "r²SCAN+rVV10 force constants by finite differences in VASP (5 atoms): 660 s on 8 vCPUs (AMD EPYC)."]}